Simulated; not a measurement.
{"formula": "YFe4As12", "space_group": "Im-3", "property": "orbital make-up of the electronic states", "method": {"name": "r²SCAN, with Löwdin's projections of the states", "program": "our DFT code", "known_error": "In our tests on 61 crystals, our DFT code and VASP agreed within 0.05 eV on a centre and 1 point on a share nine times in ten, but another choice of orbitals often changes a share by 10 to 60% of itself, and typically moves a centre by 0.1 eV, or by 0.3 for an early metal's d and 0.7 for a metal's p."}, "notes": ["Our DFT code projects the states on free atoms' orbitals, made orthogonal by Löwdin's method, and our own script averages over energy, so counts and shares are approximate.", "A shell's centre is the mean energy of the middle 80% of its filled states, over all its element's atoms, and its marks are the means around their 10% and 90% points. Its count includes its share of the bonds, so a formally empty shell has one too.", "Energies are from the Fermi level, and states are counted down to −12 eV, or −17 for Y 4d, As 4s and As 4p. A shell may have gaps between its marks, so its centre is a mean and needn't be a level. Weight in a distant band can pull a mark far out, and the centre too.", "Densities of states are of both spins, and are converged to about 5%, except beside narrow peaks and in dips. Those at the Fermi level are averaged over about 0.1 eV, so beside a steep edge they take in its tail.", "The rest of the states lies in shells that aren't named, such as most elements' outer s, or in no orbital, as between the atoms. Most metals' empty p shells aren't projected on, so their neighbours' counts and shares take in part of that weight.", "The d shell of Y is wide enough to take in part of the neighbours' states, so its weight in the filled states and at the Fermi level can be too high.", "The remaining notes are on the crystal's structure and ground state.", "r²SCAN puts the magnetic metals Cr, Fe and Co too low in energy beside many of their compounds, so one that has been made can seem unstable, most of all where that element is among its competing phases.", "r²SCAN can give a metal moments that are too large, or that the real one lacks, and can choose the wrong order."], "caution": "The crystal's structure or ground state is in some doubt; see the notes after the results.", "structure": {"cell": {"a": 8.277}, "sites": [["Y", "2a", 0, 0, 0], ["Fe", "8c", 0.25, 0.25, 0.25], ["As", "24g", 0, 0.154, 0.3421]], "relaxed_in": "r²SCAN", "starting_structure": "a calculated one from the Alexandria database"}, "values": {"filled_shells": {"Y 4d": {"electrons_per_atom": 2.1, "centre_eV": null, "lower_mark_eV": null, "upper_mark_eV": -0.7}, "Fe 3d": {"electrons_per_atom": 7.0, "centre_eV": -1.45, "lower_mark_eV": -3.7, "upper_mark_eV": -0.4}, "As 4s": {"electrons_per_atom": 1.7, "centre_eV": -10.87, "lower_mark_eV": -13.5, "upper_mark_eV": -6.0}, "As 4p": {"electrons_per_atom": 3.4, "centre_eV": -3.44, "lower_mark_eV": -7.9, "upper_mark_eV": -0.9}}, "states_at_the_fermi_level_per_eV_per_atom": 0.3, "mean_states_per_eV_per_atom_in_ranges_from_the_fermi_level": {"−1.5 to 0 eV": 1.01, "−0.3 to 0 eV": 0.59, "0 to 0.3 eV": 0.17, "0 to 1.5 eV": 0.24}, "shares_at_the_fermi_level_percent": {"Fe 3d": 67, "As 4p": 27, "Y 4d": 2, "As 4s": 2, "the rest": 3}, "states_at_the_fermi_level_per_eV_per_atom_of_its_element": {"Y 4d": 0.089, "Fe 3d": 0.85, "As 4s": 0.007, "As 4p": 0.11}}, "ground_state": {"method": "r²SCAN", "program": "our DFT code", "energy_above_hull_meV_per_atom": 25, "magnetic_order": "ferromagnetic", "kind_of_order_is_decided_in_this_method": false}, "notes_on_the_results": {"notes": ["Part of Y 4d lies far down, among the s bands, which pull its lower mark down to −11.0 eV, and can pull its centre too, which comes out at −3.85 eV, so neither is given as a value.", "Within 1.5 eV of the Fermi level the density of states, per eV and atom and averaged over about 0.1 eV, is highest (1.57) at −0.60 eV. It stays above half of that from −1.58 to −0.38 eV, which reaches beyond those 1.5 eV. Within 1.5 eV of the Fermi level it is lowest (0.010) at +0.60 eV.", "The remaining notes are on the crystal's structure and ground state.", "The magnetic order is undecided, since the lowest states are too close to rank with confidence."]}, "run_times": {"this_property": ["Our DFT code, r²SCAN single point with density of states (17 atoms, 6×6×6 k-mesh, 11×11×11 k-mesh for the density of states, spin-polarised): 54 s on 16 vCPUs (Intel Xeon)."]}}